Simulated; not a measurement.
{"formula": "Mg9InBi2", "space_group": "P4/mmm", "property": "electric field gradients and quadrupole couplings", "method": {"name": "r²SCAN", "program": "dft", "known_error": "In our tests on 74 crystals, 83 quadrupole couplings of various elements lay typically 10% from the measured ones, and within 25% four times in five, though small ones can be far off."}, "notes": ["The gradients are for atoms at rest. Vzz is the tensor's principal value of largest size. A coupling is the size of eQVzz/h, for the isotope's tabulated quadrupole moment Q (Stone, IAEA, INDC(NDS)-0833, 2021, and for Bi arXiv:2503.19488). A site's number counts its element's sites in the structure's order. The gradients are calculated with harder PAW data than usual, which can change the gradients at elements other than Bi by about a tenth.", "Spin–orbit coupling is left out, which can move the gradients at and beside In and Bi. In our tests it moved some heavy elements' by next to nothing, and Bi's in Bi₂Se₃ by over half."], "caution": "Some of these results are doubtful; see the notes after them.", "structure": {"cell": {"a": 4.52, "c": 13.668}, "sites": [["Mg", "1a", 0, 0, 0], ["Mg", "2e", 0, 0.5, 0.5], ["Mg", "2g", 0, 0, 0.3282], ["Mg", "4i", 0, 0.5, 0.1562], ["In", "1c", 0.5, 0.5, 0], ["Bi", "2h", 0.5, 0.5, 0.3323]], "relaxed_in": "r²SCAN", "starting_structure": "a calculated one from the Alexandria database"}, "values": {"sites": {"Mg1": {"Vzz_1e21_V_per_m2": 0.05, "asymmetry": 0.0, "isotope": "25Mg", "quadrupole_coupling_size_MHz": 0.238, "highest_NQR_line_MHz": 0.071}, "Mg2": {"Vzz_1e21_V_per_m2": -0.64, "asymmetry": 0.18, "isotope": "25Mg", "quadrupole_coupling_size_MHz": 3.08, "highest_NQR_line_MHz": 0.918}, "Mg3": {"Vzz_1e21_V_per_m2": -0.75, "asymmetry": 0.0, "isotope": "25Mg", "quadrupole_coupling_size_MHz": 3.62, "highest_NQR_line_MHz": 1.09}, "Mg4": {"Vzz_1e21_V_per_m2": -0.49, "asymmetry": 0.48, "isotope": "25Mg", "quadrupole_coupling_size_MHz": 2.37, "highest_NQR_line_MHz": 0.682}, "In": {"Vzz_1e21_V_per_m2": -2.78, "asymmetry": 0.0, "isotope": "115In", "quadrupole_coupling_size_MHz": 51.8, "highest_NQR_line_MHz": 8.64}, "Bi": {"Vzz_1e21_V_per_m2": 2.0, "asymmetry": 0.0, "Vzz_axis": "along c", "isotope": "209Bi", "quadrupole_coupling_size_MHz": 20.4, "highest_NQR_line_MHz": 3.41}}}, "ground_state": {"method": "r²SCAN", "program": "dft", "energy_above_hull_meV_per_atom": 53, "magnetic_order": "none"}, "notes_on_the_results": {"notes": ["At Bi, a coarser mesh of k-points changes the gradient by 8%.", "By Löwdin's projections, Bi's p orbital along the axis of Vzz holds 1.55 electrons, and the two across it 1.55 each on average. These counts move charge from anions to cations, so they compare only between sites with like neighbours, and to about 0.03 electron. In our tests an imbalance of under 0.2 electron followed the gradient poorly.", "At Mg1, Mg2, Mg3, Mg4 and In, a coarser mesh of k-points may change the gradient by up to a quarter, or by 0.04 × 10²¹ V/m² where it is small."]}, "run_times": {"this_property": ["r²SCAN single point with electric field gradients (12 atoms, 726 k-points, 800 eV cutoff): 18 s on 16 vCPUs (AMD EPYC).", "r²SCAN single point with electric field gradients (12 atoms, 324 k-points, 800 eV cutoff): 54 s on 4 vCPUs (AMD EPYC).", "r²SCAN single point (12 atoms, 324 k-points): 25 s on 4 vCPUs (AMD EPYC).", "Together these used 10 vCPU-minutes."]}}